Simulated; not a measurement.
{"formula": "CaGa2As2", "space_group": "R-3m", "property": "pair of antisites", "of": {"defect": "Ca and Ga on each other's sites", "charge": 0}, "method": {"name": "r²SCAN supercell, relaxed in a fixed cell", "program": "dft", "known_error": "It wasn't checked against measurement; in our tests larger cells changed it by up to 0.52 eV, and may change it by more where the two atoms aren't neighbours or leave their sites."}, "notes": ["Two nearby atoms of unlike elements, from among As, Ca and Ga, were exchanged in a supercell of 60 atoms that repeats every 11.8 Å, and all atoms were relaxed in the fixed cell.", "This functional tends to spread holes that may really be localised, with a distortion and a deep level, and no starting structure was made to localise a single one.", "Only the neutral defect was calculated, though in a crystal with a gap a charged one may cost less."], "caution": "The crystal's structure or ground state is in some doubt; see the notes after the results.", "structure": {"cell": {"a": 3.987, "c": 24.966}, "sites": [["Ca", "3a", 0, 0, 0], ["Ga", "6c", 0, 0, 0.4513], ["As", "6c", 0, 0, 0.2564]], "relaxed_in": "r²SCAN", "starting_structure": "a calculated one from the Materials Project"}, "values": {"energy_to_exchange_two_nearby_atoms_eV": 2.53}, "ground_state": {"method": "r²SCAN", "program": "dft", "energy_above_hull_meV_per_atom": 0, "magnetic_order": "none"}, "notes_on_the_results": {"notes": ["The cheapest pair is Ca–Ga (3.74 Å), whose exchange takes 2.53 eV.", "The mean distance to the atoms that were nearest to each site goes from 3.00 to 2.98 Å with Ga on Ca's site (6 As, which end at 2.84 to 3.11 Å) and from 2.50 to 2.89 Å with Ca on Ga's site (1 Ga and 3 As). The distances that shorten by 0.4 Å or more, to under 3.6 Å, are 3 Ca–Ga from 3.74 to 3.09 Å. One Ga atom moves by 1.1 Å.", "The crystal's gap in r²SCAN is 0.18 eV, and the swap leaves 2.0 holes in the valence band or near it. Electrons or holes crowd the band of so small a cell, and an estimate of that, 0.34 eV, has been taken off the energy. Even so, the swap's energy can lie 0.5 eV from a lone one's.", "A learned potential (PET-OMat) gave DFT its first guesses, and found no other low minimum by pushing the atoms around this pair, leaving aside any in which it goes back. Also relaxed: As–Ga (2.52 Å), 0.07 eV higher, but 0.21 eV lower without our estimates for crowded bands. A further pair was relaxed only with that potential, which puts As–Ca (3.00 Å) higher, though it can misrank them.", "The remaining notes are on the crystal's structure and ground state.", "In r²SCAN, a gap as narrow as this crystal's is often half the real one, or less."]}, "run_times": {"this_property": ["The learned potential PET-OMat, relaxations of a supercell with an antisite pair (60 atoms, 3 defect positions): 30 s on 16 vCPUs (Intel Xeon).", "r²SCAN relaxation in a fixed cell, 2 runs (60 atoms, 8 k-points, 6 steps): 2.2 to 4.7 min each on 4 vCPUs (Intel Xeon).", "r²SCAN relaxation in a fixed cell (60 atoms, 8 k-points, 5 steps): 74 s on 16 vCPUs (Intel Xeon).", "r²SCAN single point, 3 runs (60 atoms, 8 k-points, spin-polarised): 46 to 62 s each on 16 vCPUs (AMD EPYC), summing to 2.6 min.", "r²SCAN single point, 5 runs: from 5 s (5 atoms, 96 k-points) to 10 min (60 atoms, 36 k-points) on 4 vCPUs (Intel Xeon), summing to 22 min.", "Together these used 3.1 vCPU-hours.", "Its runs, timed or not, include those on the perfect crystal."]}}